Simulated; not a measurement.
{"formula": "Ni2FeO4", "space_group": "Fd-3m", "property": "Bader charges", "method": {"name": "r²SCAN+U (U = 2.4 eV on Ni and 2.5 eV on Fe), with Bader's analysis of the density", "program": "our DFT code", "known_error": "In our tests on over 100 crystals, our DFT code's and VASP's mean charges of an element differed by 0.01 e in the median, and by about 0.3 e at most, in perchlorates, where our DFT code's match a calculation with all the electrons."}, "notes": ["A Bader charge is not an oxidation state: in a salt it's usually smaller, and in an alloy it also counts how the atoms share the space.", "Our own script averages the atoms' charges, and gives any maximum of the density on a bond between two like atoms of a non-metal or metalloid to those atoms.", "Electrons between the atoms, as in an electride, count as an atom's unless the density has a maximum there.", "The remaining notes are on the crystal's structure and ground state.", "r²SCAN+U can choose the wrong magnetic order, or give one to a crystal that really has none."], "caution": "The crystal's structure or ground state is in some doubt; see the notes after the results.", "structure": {"origin_choice": 2, "cell": {"a": 8.258}, "sites": [["Ni", "16c", 0, 0, 0], ["Fe", "8b", 0.375, 0.375, 0.375], ["O", "32e", 0.2419, 0.2419, 0.2419]], "relaxed_in": "r²SCAN+U (U = 2.4 eV on Ni and 2.5 eV on Fe)", "starting_structure": "a calculated one from the Materials Project"}, "values": {"mean_charges_e": {"Ni": 1.4, "Fe": 1.79, "O": -1.14}, "mean_basin_volumes_Å3": {"Ni": 7.8, "Fe": 9.7, "O": 11.3}}, "ground_state": {"method": "r²SCAN+U", "program": "our DFT code", "energy_above_hull_meV_per_atom": 14, "magnetic_order": "ferrimagnetic"}, "notes_on_the_results": {"notes": ["The remaining notes are on the crystal's structure and ground state.", "The Fe ions lie on a symmetry axis and, by a rough count from the net moment, may have their d level partly filled, and no run started from a Jahn–Teller distortion that alternates from ion to ion. So r²SCAN+U could have missed a gap that needs such a distortion, or an order of the orbitals or charges.", "The crystal comes out as a metal with its U, which suits insulators: a U favours moments, and an order of charges or orbitals that would open a gap can be missed."]}, "run_times": {"this_property": ["Our DFT code, r²SCAN+U single point with Bader charges (14 atoms, 9×9×9 k-mesh, spin-polarised): 51 s on 4 vCPUs (AMD EPYC)."]}}